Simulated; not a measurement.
{"title": "The resistivity that dilute Cl adds to Ni2Al3", "method": "Plane-wave PAW DFT in our DFT code, at 570 eV with a Fermi–Dirac smearing of 0.1 eV. In a small cell of 90 sites, r²SCAN relaxed each defect from one or more shaken starts with no symmetry, and the lowest end was searched for lower electronic and magnetic states in each functional but LAK, which is run without spin, and only where r²SCAN finds no moment. A moment that gains under 0.01 eV is dropped. That form, and up to two within 0.2 eV of it, were then relaxed with their symmetry held in a large cell of 180 sites at the crystal's own lattice, which chose between them. The resistivity is that of a lone defect in the infinite metal, to all orders in the large cell's self-consistent potential (on 3×3×3 k-points), and is averaged over its equivalent sites and orientations. One at.% is one defect for each 100 of the crystal's atoms. At the Al site 2d, a separate search in that small cell began with the guest in holes beside the empty site, or in the place of an unlike neighbour that had moved onto it. A few of its lowest new ends were further starts, and were ranked in the large cell too. One is taken if it's lower by about 0.02 eV or more. PBEsol, RPBE and LAK take the same structure, scaled to their own volume of the crystal. It's the cold, dilute limit, with no phonons, clusters or Kondo effect, and with no spin–orbit coupling unless that is named.", "our tests": "In our r²SCAN tests on about ten symmetric defects in six good metals, a denser mesh or a smearing of 0.04 eV changed the resistivity by at most 2%, and a cell of half the size by at most 4% (or 5% for one very weak scatterer). On 28 impurities' places, about twice as many fresh starts of the same kinds found nothing lower by more than about 0.01 eV, but other kinds of start often did. The functionals' spread is no bound on the error. Every guest between the sites also had a separate search, which began with it in a host atom's place. That found a lower form for about one in twelve, all in compounds, and their records give that form or tell of it. About half of all the guests between the sites also had a wider search in VASP, which led to a form lower than ours for about 4% of them, so some of the rest probably have one too. Where H, B, C, N, O, F, P, S, Cl or Ar stands for a host atom, it was also searched from farther off that site. That found a lower form or pair at about one site in five, as their records say. Other guests had that search only in a few roomy hosts. About 600 of the searched sites also had a wider search in VASP, which led to a still lower form or pair at about 4% of them, so some of the rest probably have one too.", "lab check": "This method passed its lab check on elemental metals. The main method differed from the measured residual resistivities of 67 solutes and vacancies, in 12 elemental metals, by 30% on average, where our limit for passing is 35%. The 6 vacancies were off by a factor of 1.6 on average (5 too high), and the 12 solutes in cobalt by a factor of 1.6 on average (11 too low). The worst was a magnetic solute, too low by a factor of 4.9 in r²SCAN, but within a quarter in three other functionals. The main method differed from 6 less certain values, among them Ru's only two, by a factor of 2.3 on average. We found no measurement for Rh, Ir or a compound.", "host": {"formula": "Ni2Al3", "structure": "D513", "space group": "P-3m1 (164)", "a, b and c in r²SCAN, Å": [4.006, 4.006, 4.866]}, "defects": [{"defect": "Cl begun between the sites, with a host atom displaced", "the added resistivity in the dilute limit, in µΩ·cm per at.%, as a mean over directions": {"r²SCAN": 38.5, "PBEsol": 37.4, "RPBE": 37.1, "LAK": 38.7}, "the methods' range, as % of their mean": 4, "that resistivity along each axis, in r²SCAN": {"a": 31.3, "c": 52.9}, "that resistivity from the small cell, in r²SCAN": {"relaxed": 38.1}, "the relaxed defect, in r²SCAN": {"nearest atoms' distances from it, Å (and those of their sites in the perfect crystal)": ["1 Al at 2.16 (1.85)", "1 Al at 2.29 (1.82)", "2 Al at 2.69 (2.52)"], "largest move of a host atom, Å": 3.04, "swelling of the crystal at a fixed number of sites, Å³, from the stress": 16.1, "Bader charge, e": -1.16, "host atoms' median Bader charges, e": {"Ni": -2.76}}, "search": {"starts": 8, "of which ended in this form": 1, "next lowest ends, in r²SCAN": [{"eV higher, in the small cell": 0.69, "nearest atoms": {"Al": 2, "Ni": 2}, "shortest distance, Å": 2.23}, {"eV higher, in the small cell": 0.8, "nearest atoms": {"Ni": 2, "Al": 2}, "shortest distance, Å": 2.23}]}, "doubts": ["Some of these results are doubtful; see the notes after them."], "notes_on_the_results": {"doubts": ["A host atom has moved 3.04 Å from its site, so the name says only how the defect began, and the method is less reliable for it."]}}, {"defect": "Cl on the Al site 1a", "the added resistivity in the dilute limit, in µΩ·cm per at.%, as a mean over directions": {"r²SCAN": 20.3, "PBEsol": 20.5, "RPBE": 20.8, "LAK": 19.5}, "the methods' range, as % of their mean": 6, "that resistivity along each axis, in r²SCAN": {"a": 14.6, "c": 31.9}, "that resistivity from the small cell, in r²SCAN": {"relaxed": 20.3, "with the host's atoms left on their sites": 20.6}, "the relaxed defect, in r²SCAN": {"nearest atoms' distances from it, Å (and those of their sites in the perfect crystal)": ["3 Ni at 2.35 (2.35)", "3 Ni at 2.55 (2.52)", "3 Al at 2.85 (2.72)"], "largest move of a host atom, Å": 0.13, "distance from the site's middle, Å": 0.28, "swelling of the crystal at a fixed number of sites, Å³, from the stress": 4.6, "Bader charge, e": -0.67, "host atoms' median Bader charges, e": {"Ni": -2.75}}, "search": {"starts": 2, "of which ended in this form": 2}}, {"defect": "Cl on the Al site 2d", "the added resistivity in the dilute limit, in µΩ·cm per at.%, as a mean over directions": {"r²SCAN": 27.8, "PBEsol": 25.5, "RPBE": 26.3, "LAK": 29.9}, "the methods' range, as % of their mean": 16, "that resistivity along each axis, in r²SCAN": {"a": 22.7, "c": 37.8}, "that resistivity from the small cell, in r²SCAN": {"relaxed": 27.6, "with the host's atoms left on their sites": 28.5}, "the relaxed defect, in r²SCAN": {"nearest atoms' distances from it, Å (and those of their sites in the perfect crystal)": ["1 Ni at 2.20 (2.09)", "1 Ni at 2.37 (2.36)", "1 Al at 2.39 (2.15)", "1 Al at 2.73 (2.62)"], "largest move of a host atom, Å": 0.24, "distance from the site's middle, Å": 0.63, "swelling of the crystal at a fixed number of sites, Å³, from the stress": 7.0, "Bader charge, e": -0.81, "host atoms' median Bader charges, e": {"Ni": -2.75}}, "search": {"starts": 3, "of which ended in this form": 3}}, {"defect": "Cl bound to a vacancy on the Ni site", "the added resistivity in the dilute limit, in µΩ·cm per at.%, as a mean over directions": {"r²SCAN": 28.3, "PBEsol": 28.9, "RPBE": 28.7, "LAK": 30.6}, "the methods' range, as % of their mean": 8, "that resistivity along each axis, in r²SCAN": {"a": 23.8, "c": 37.4}, "that resistivity from the small cell, in r²SCAN": {"relaxed": 28.4, "with the host's atoms left on their sites": 30.1}, "the relaxed defect, in r²SCAN": {"nearest atoms' distances from it, Å (and those of their sites in the perfect crystal)": ["1 Al at 2.12 (1.75)", "3 Al at 2.60 (2.33)"], "largest move of a host atom, Å": 0.37, "distance from the site's middle, Å": 0.7, "swelling of the crystal at a fixed number of sites, Å³, from the stress": 14.0, "Bader charge, e": -1.18, "host atoms' median Bader charges, e": {"Ni": -2.76}}, "search": {"starts": 2, "of which ended in this form": 2}}], "where it sits": {"about": "Each place's energy over the lowest one's, in eV, with any host atom that it replaces returned to the crystal. Vibrations are left out, and this doesn't say how much dissolves. The energies depend on the host's chemical potentials, and are given at the two outer bounds, where one of its own point defects costs nothing. A compound that forms a second phase first can stop an eV or more short of either. A functional is left out if those defects lack it, or if in it they would form by themselves. A place that is lowest at both bounds is lowest at any composition, and otherwise these don't settle it.", "at the bound that is rich in Ni": {"begun between the sites, with a host atom displaced": {"r²SCAN": 0.13, "PBEsol": 0.08, "RPBE": 0.08}, "on the Al site 1a": {"r²SCAN": 0.68, "PBEsol": 0.65, "RPBE": 0.69}, "on the Al site 2d": {"r²SCAN": 0.31, "PBEsol": 0.35, "RPBE": 0.29}, "bound to a vacancy on the Ni site": {"r²SCAN": 0.0, "PBEsol": 0.0, "RPBE": 0.0}}, "at the bound that is rich in Al": {"begun between the sites, with a host atom displaced": {"r²SCAN": 1.11, "PBEsol": 1.0, "RPBE": 0.98}, "on the Al site 1a": {"r²SCAN": 2.31, "PBEsol": 2.17, "RPBE": 2.18}, "on the Al site 2d": {"r²SCAN": 1.95, "PBEsol": 1.87, "RPBE": 1.78}, "bound to a vacancy on the Ni site": {"r²SCAN": 0.0, "PBEsol": 0.0, "RPBE": 0.0}}, "halfway between those": {"begun between the sites, with a host atom displaced": {"r²SCAN": 0.62, "PBEsol": 0.54, "RPBE": 0.53}, "on the Al site 1a": {"r²SCAN": 1.49, "PBEsol": 1.41, "RPBE": 1.43}, "on the Al site 2d": {"r²SCAN": 1.13, "PBEsol": 1.11, "RPBE": 1.04}, "bound to a vacancy on the Ni site": {"r²SCAN": 0.0, "PBEsol": 0.0, "RPBE": 0.0}}}, "series": ["The resistivity of Cl between the sites in conductors for wiring", "The resistivity of foreign atoms between the sites of Ni2Al3", "The resistivity of Cl in place of an atom in conductors for wiring", "The resistivity of foreign atoms on the Al site 1a of Ni2Al3", "The resistivity of foreign atoms on the Al site 2d of Ni2Al3", "The resistivity of foreign atoms on the Ni site of Ni2Al3"], "structures, in r²SCAN": {"crystal": {"primitive vectors, Å": [[4.0062, 0.0, 0.0], [-2.0031, 3.4695, 0.0], [0.0, 0.0, 4.866]], "atoms, Å": ["Al 0 0 0", "Al 0 2.313 3.1547", "Al 2.0031 1.1565 1.7113", "Ni 0 2.313 0.7111", "Ni 2.0031 1.1565 4.1549"], "supercell, in primitive vectors": [[0, 0, 3], [2, 4, 1], [-2, 2, -1]]}, "Cl begun between the sites, with a host atom displaced": {"place in the crystal, Å": [-0.452, 2.052, 1.384], "nearest atoms, from there": ["Cl 0 0 0", "Al 0.516 0.298 2.075", "Al -1.951 -1.126 0.399", "Al 0.443 -2.099 -1.626", "Al -1.596 1.433 -1.626", "Al 2.619 -0.966 0.327", "Al 0.473 2.751 0.327", "Ni -1.641 -0.947 -2.172", "Al 0.458 0.265 -3.079", "Al 2.414 1.394 -1.477", "Ni 2.565 1.481 1.146", "Ni -1.584 -0.914 2.824", "Ni 2.49 -0.933 -2.133", "Ni 0.437 2.623 -2.133", "Ni -1.563 -3.206 -0.702", "Ni -3.558 0.249 -0.702", "Ni 2.481 -0.851 2.756", "Ni 0.504 2.574 2.756", "Al -1.527 -3.272 1.8", "Al -3.597 0.314 1.8", "Ni -1.523 3.683 -0.681", "Ni 2.428 -3.16 -0.681", "Al 0.448 -2.057 3.505", "Al -1.558 1.416 3.505", "Ni 0.439 0.253 4.322", "Al -3.541 2.562 0.306", "Al 0.448 -4.348 0.306"]}, "Cl on the Al site 1a": {"place in the crystal, Å": [0.0, 0.0, 0.0], "nearest atoms, from there": ["Cl 0 0 0.277", "Ni 0 2.313 0.711", "Ni 2.003 -1.156 0.711", "Ni -2.003 -1.156 0.711", "Ni 2.033 1.174 -0.724", "Ni 0 -2.347 -0.724", "Ni -2.033 1.174 -0.724", "Al 0 2.375 -1.748", "Al 2.057 -1.188 -1.748", "Al -2.057 -1.188 -1.748", "Al 2.108 1.217 1.751", "Al 0 -2.434 1.751", "Al -2.108 1.217 1.751", "Al 1.988 1.148 -3.154", "Al 0 -2.295 -3.154", "Al -1.988 1.148 -3.154", "Al 0 2.306 3.157", "Al 1.997 -1.153 3.157", "Al -1.997 -1.153 3.157", "Al 4.013 0.002 -0.004", "Al 2.008 3.474 -0.004", "Al -2.008 3.474 -0.004", "Al 2.005 -3.476 -0.004", "Al -2.005 -3.476 -0.004", "Al -4.013 0.002 -0.004"]}, "Cl on the Al site 2d": {"place in the crystal, Å": [0.0, 2.313, 3.155], "nearest atoms, from there": ["Cl 0.204 0.437 -0.411", "Ni -0.004 -0.005 2.461", "Ni 0.002 2.332 1.001", "Ni -0.013 -0.007 -2.558", "Ni 2.076 -1.202 1.039", "Ni -2.077 -1.204 1.043", "Al -2.051 -1.2 -1.432", "Al 2.095 -1.229 -1.45", "Al -0.006 -2.298 1.68", "Al -2.023 1.132 1.768", "Al -0.001 2.552 -1.496", "Al 2.031 1.146 1.843", "Al 0.002 -2.321 -3.161", "Al -2.014 1.172 -3.204", "Al 2.016 1.173 -3.233", "Al -3.991 -0.001 0.01", "Al -1.997 -3.47 0.01", "Al 4.006 0.002 0.01", "Al 1.993 -3.477 0.01", "Al -2.04 3.49 0.005", "Al 2.046 3.508 0.005", "Al -0.007 2.314 3.427", "Al 2 -1.177 3.437", "Al -2.008 -1.172 3.435", "Ni -2.003 -1.154 -3.859", "Ni 2.006 -1.154 -3.863", "Ni 0.001 2.33 -3.882"]}, "Cl bound to a vacancy on the Ni site": {"place in the crystal, Å": [0.0, 2.313, 0.711], "nearest atoms, from there": ["Cl 0 0 0.697", "Al 0 0 -2.412", "Al 2.035 1.175 -0.939", "Al 0 -2.35 -0.939", "Al -2.035 1.175 -0.939", "Al 2.229 -1.287 1.029", "Al 0 2.574 1.029", "Al -2.229 -1.287 1.029", "Ni 2.058 -1.188 -1.464", "Ni 0 2.376 -1.464", "Ni -2.058 -1.188 -1.464", "Al 0 0 2.818", "Ni 3.966 0 -0.013", "Ni 1.983 3.434 -0.013", "Ni -1.983 3.434 -0.013", "Ni 1.983 -3.435 -0.013", "Ni -1.983 -3.435 -0.013", "Ni -3.966 0 -0.013", "Ni 2.018 -1.165 3.466", "Ni 0 2.33 3.466", "Ni -2.018 -1.165 3.466", "Al 2.004 -1.157 -3.87", "Al 0 2.314 -3.87", "Al -2.004 -1.157 -3.87"]}}, "run_times": ["r²SCAN relaxation of the perfect crystal in our DFT code (5 atoms): 13 s on 8 vCPUs (AMD EPYC).", "r²SCAN relaxations from several starts, without symmetry, in our DFT code, 5 runs (90 to 91 atoms): 530 to 2,886 s each on 16 vCPUs (AMD EPYC, Intel Xeon, Intel Xeon 6975P-C).", "r²SCAN search for lower electronic states in our DFT code, 4 runs (90 to 91 atoms): 409 to 1,085 s each on 16 vCPUs (Intel Xeon, Intel Xeon 6975P-C).", "PBEsol stresses of the perfect crystal, for its volume, in our DFT code (5 atoms): 15 s on 8 vCPUs (AMD EPYC).", "PBEsol search for lower electronic states in our DFT code, 4 runs (90 to 91 atoms): 198 to 300 s each on 16 vCPUs (AMD EPYC, Intel Xeon, Intel Xeon 6975P-C).", "RPBE stresses of the perfect crystal, for its volume, in our DFT code (5 atoms): 14 s on 8 vCPUs (AMD EPYC).", "RPBE search for lower electronic states in our DFT code, 4 runs (90 to 91 atoms): 106 to 432 s each on 16 vCPUs (AMD EPYC, AMD EPYC 9755, AMD EPYC 9R45).", "r²SCAN relaxation in our DFT code, 5 runs (180 to 181 atoms): 178 to 1,004 s each on 16 vCPUs (Intel Xeon, Intel Xeon 6975P-C).", "r²SCAN residual resistivity in our DFT code, 11 runs (90 to 181 atoms): 123 to 1,080 s each on 16 vCPUs (AMD EPYC 9R45, Intel Xeon, Intel Xeon 6975P-C, Intel Xeon Platinum 8259CL, Intel Xeon Platinum 8488C).", "PBEsol residual resistivity in our DFT code, 4 runs (180 to 181 atoms): 147 to 575 s each on 16 vCPUs (AMD EPYC, Intel Xeon, Intel Xeon 6975P-C).", "RPBE residual resistivity in our DFT code, 4 runs (180 to 181 atoms): 229 to 590 s each on 16 vCPUs (Intel Xeon, Intel Xeon 6975P-C).", "LAK stresses of the perfect crystal, for its volume, in our DFT code (5 atoms): 19 s on 8 vCPUs (AMD EPYC).", "LAK residual resistivity in our DFT code, 4 runs (180 to 181 atoms): 312 to 894 s each on 16 vCPUs (AMD EPYC 9755, Intel Xeon 6975P-C).", "r²SCAN single point on the perfect supercell in our DFT code, 2 runs (90 to 180 atoms): 17 to 19 s each on 16 vCPUs (AMD EPYC).", "PBEsol single point on the perfect supercell in our DFT code (180 atoms): 18 s on 16 vCPUs (AMD EPYC).", "RPBE single point on the perfect supercell in our DFT code (180 atoms): 15 s on 16 vCPUs (AMD EPYC).", "r²SCAN stresses of the perfect crystal, for its volume, in our DFT code (5 atoms): 42 s on 8 vCPUs (Intel Xeon)."]}